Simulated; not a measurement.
{"formula": "GeAsSe", "space_group": "Pnna", "property": "a dopant's or impurity's charge states, levels and formation energy", "of": {"defect": "Br on Se's site"}, "series": ["Guests on Se's site in GeAsSe (Pnna)", "Br on Se's site in different crystals"], "results": {"r²SCAN+rVV10": {"method": {"name": "r²SCAN+rVV10 supercell at one k-point, searched from several starting structures in PBEsol, corrected for its size, and set against HSE06's band edges, with the energies of the states that are stable or nearly so from a larger supercell of 96 atoms", "program": "VASP 6.6.1 for the supercells and the alignment of the band edges, and our DFT code for the host's permittivities, gap in HSE06 and competing phases, with our own scripts for the search, the relaxations and the size correction", "known_error": "As it's run here, 16 levels of single donors were 0.12 eV from measured ones on average, or 39% of their mean depth. It gave no value for 4 more, which may be the harder ones. The tests of the method as it's run here weren't blind: the calculation, and our rules for which values count, were refined after results on those cases had been seen, though nothing was fitted to them. With earlier builds and no larger supercell, a blind test missed our pass mark on 20 donors, whose depths were 0.15 eV from measured ones on average (75% of the mean depth). Formation energies were checked only for 8 interstitial 3d metals in Si, and were 0.43 eV (16%) from measured ones on average, and mostly too low.", "formation_energies": "They are VASP's, all lowered by 0.01 eV, which is our DFT code's difference from it on single points at a charge of +1, each with its own elements. That is because VASP's PAW files here are lighter."}, "values": {"host_band_gap_in_HSE06_eV": 2.27, "stable_charges": [1, -1], "further_charges_may_be_stable": true, "transition_levels": [{"charges": "+1/-1", "above_valence_band_eV": 1.51, "below_conduction_band_eV": 0.76}], "formation_energy_with_fermi_level_at_valence_band_top_eV": {"+1": -0.57, "0": 0.96, "-1": 2.46, "-2": 5.12, "-3": 7.52}, "formation_energy_with_fermi_level_in_mid_gap_eV": 0.57, "growth_for_these_energies": {"chemical_potentials_from_elements_at_0_K_eV": {"Br": 0.0, "Se": 0.0}}, "capture_of_a_carrier": {"charge_before": -1, "captures": "hole", "zero_phonon_line_eV": 1.5, "relaxation_energy_eV": 0.25, "mean_phonon_energy_meV": 18, "huang_rhys_factor": null, "classical_barrier_to_nonradiative_capture_eV": 1.55, "emission_peak_if_radiative_eV": 1.25}}, "bader_charges": {"method": "Bader's partition of r²SCAN+rVV10's density in our DFT code, on VASP's structures and spins, in units of e. They are usually much smaller than formal charges.", "by_the_cell's_charge": {"+1": {"guest": -0.39, "atom_that_it_replaces": -0.55, "nearest_neighbours": [{"element": "Ge", "count": 2, "mean_charge": 0.73, "in_the_perfect_crystal": 0.71}]}, "−1": {"guest": -0.47, "atom_that_it_replaces": -0.55, "nearest_neighbours": [{"element": "Ge", "count": 1, "mean_charge": 0.8, "in_the_perfect_crystal": 0.72}]}}}, "second_code": {"method": "Our DFT code repeated the stable states in r²SCAN+rVV10 as single points on VASP's structures and spins, with its own PAW files and its own energies of the elements. It then searched each for a lower electronic state, with the spin free and the atoms held. The structures, the band edges, any change in a larger supercell and any hydrogen-like estimate are taken from the first calculation, so those aren't checked.", "levels_above_valence_band": {"(+1/−1)": {"VASP_eV": 1.51, "dft_eV": 1.52, "difference_as_percent_of_the_gap": 0.3}}, "formation_energy_from_the_elements_in_mid_gap": {"VASP_eV": 0.57, "dft_eV": 0.57, "difference_as_percent": -1.0}, "search_by_charge": {"+1": "It found no state more than 0.05 eV lower.", "−1": "It found no state more than 0.05 eV lower."}}, "g0w0": {"method": "Our DFT code ran G₀W₀ from r²SCAN, without spin–orbit coupling, on the host's own cell, with a k-mesh of 3×2×2, and on the defect's closed shells, with the supercell's 48 sites and one k-point. A closed shell's quasiparticle gives the level with the atoms held, and our own code corrects that for the cell's size, taking its charge as a point. VASP's energy of the relaxation that follows is added where an electron leaves, and subtracted where one arrives. A level that takes several electrons at once is the mean of its steps. These levels weren't converged in the cell's size or checked against measurements, and a d or f level can depend strongly on the functional from which G₀W₀ starts.", "host's_gap_eV": 2.42, "levels": {"(+1/−1)": {"r²SCAN+rVV10's_level_as_percent_of_HSE06's_gap": 67, "G₀W₀'s_level_above_its_valence_band_eV": 1.66, "as_percent_of_its_gap": 68, "steps": [{"from_charge": 1, "to_charge": 0, "G₀W₀'s_level_with_the_atoms_held_eV": 2.08, "r²SCAN+rVV10's_relaxation_energy_eV": 0.37, "change_in_a_larger_supercell_eV": -0.03}, {"from_charge": -1, "to_charge": 0, "G₀W₀'s_level_with_the_atoms_held_eV": 1.27, "r²SCAN+rVV10's_relaxation_energy_eV": 0.25, "change_in_a_larger_supercell_eV": 0.11}]}}}}, "HSE06": {"method": {"name": "HSE06 supercell at one k-point, with the atoms relaxed from where r²SCAN+rVV10 left them after a search in PBEsol, and corrected for its size, with r²SCAN+rVV10's changes of energy in a larger supercell of 96 atoms", "program": "Our DFT code, after the semilocal runs in VASP 6.6.1, with our own scripts for the search, the relaxations and the size correction", "known_error": "As it's run here, 19 levels of single donors were 0.10 eV from measured ones on average, or 32% of their mean depth. It gave no value for 1 more, which may be the harder ones. The tests of the method as it's run here weren't blind: the calculation, and our rules for which values count, were refined after results on those cases had been seen, though nothing was fitted to them. With an earlier build of VASP, no larger supercell and the atoms held, a blind test missed our pass mark on 20 donors, whose depths were 0.13 eV from measured ones on average (59% of the mean depth)."}, "values": {"host_band_gap_eV": 2.29, "stable_charges": [1, -1], "further_charges_may_be_stable": true, "transition_levels": [{"charges": "+1/-1", "above_valence_band_eV": 1.58, "below_conduction_band_eV": 0.71}]}}, "DD-RSH-CAM": {"method": {"name": "DD-RSH-CAM supercell at one k-point, with the atoms relaxed from where r²SCAN+rVV10 left them after a search in PBEsol, and corrected for its size, with r²SCAN+rVV10's changes of energy in a larger supercell of 96 atoms", "program": "Our DFT code, after the semilocal runs in VASP 6.6.1, with our own scripts for the search, the relaxations and the size correction", "known_error": "As it's run here, 20 levels of single donors were 0.15 eV from measured ones on average, or 50% of their mean depth, and mostly too deep. The tests of the method as it's run here weren't blind: the calculation, and our rules for which values count, were refined after results on those cases had been seen, though nothing was fitted to them. With an earlier build of VASP, no larger supercell and the atoms held, a blind test missed our pass mark on 17 donors, whose depths were 0.19 eV from measured ones on average (79% of the mean depth)."}, "values": {"host_band_gap_eV": 2.46, "stable_charges": [1, -1], "further_charges_may_be_stable": true, "transition_levels": [{"charges": "+1/-1", "above_valence_band_eV": 1.66, "below_conduction_band_eV": 0.8}]}}}, "formation_energy_from_the_elements_in_mid_gap": {"about": "The guest comes from its element at 0 K, and any atom that it replaces returns to its own, so no compound limits their chemical potentials. The Fermi level is in the middle of HSE06's gap, and each method has its own lowest charge there. The elements have r²SCAN's structures and magnetic orders in each method, but for weak moments and moves worth under 0.05 eV, and any change that r²SCAN found in a larger supercell is added in each. Unless it's noted otherwise, the r²SCAN and rev-vdW-DF2 values are VASP's, shifted by our DFT code's difference from it on single points in r²SCAN. The HSE06 value comes from the same code and supercells as its levels, with no dispersion forces. The rev-vdW-DF2 value comes from single points in VASP on r²SCAN's structures and spins, at each charge within 0.5 eV of the lowest in r²SCAN. HSE06's and rev-vdW-DF2's formation energies haven't been checked against measurements.", "r²SCAN+rVV10": {"program": "VASP, shifted towards our DFT code", "charge": 1, "energy_eV": 0.57}, "HSE06": {"program": "our DFT code", "charge": 1, "energy_eV": 0.57, "by_charge_with_fermi_level_at_valence_band_top_eV": {"+1": -0.58, "−1": 2.58}}, "rev-vdW-DF2": {"program": "VASP, shifted towards our DFT code", "charge": 1, "energy_eV": 0.36}, "agreement": {"on_the_sign": "they agree", "spread_eV": 0.21, "spread_as_percent_of_the_mean_size": 42}}, "explaining_quantities": {"about": "These are for the first supercell, and the charges that came out stable, except those whose energy is only an estimate. Each functional relaxes from the last one's structure, and stops once it's predicted to gain under 8 meV more (16 in r²SCAN, after its first step), so distances may be a few hundredths of an Å off its own minimum, or still the last one's. One k-point can split bonds that should be equal, by as much as 6% for a soft centre in a narrow gap, and so a splitting of that size doesn't show a real distortion. A guest's move off its site may be false too. Orbitals are Kohn–Sham ones at the supercell's one k-point, which misses the band edges, and count from that functional's own valence-band top with no correction for the cell's charge, so they aren't transition levels. The nearest atoms needn't all be bonded.", "host_band_edges_on_r²SCAN+rVV10's_structure_with_the_mean_potentials_aligned": {"r²SCAN+rVV10": {"valence_band_top_eV": 0.0, "conduction_band_bottom_eV": 1.8}, "HSE06": {"valence_band_top_eV": -0.23, "conduction_band_bottom_eV": 2.04}}, "host_static_permittivity_in_r²SCAN_principal_values": [7.4, 12.0, 12.9], "r²SCAN+rVV10": {"moments_and_shares": "within VASP's atomic spheres", "nearest_atoms_of_the_replaced_atom_Å": {"Ge": [2.36, 2.39]}, "by_charge": {"+1": {"nearest_atoms_Å": {"Ge": [2.47, 2.57]}, "guest_off_its_site_Å": 0.12, "largest_move_of_a_host_atom_Å": 0.23, "the_cell's_moment_μB": 0, "highest_filled_orbital": {"eV": -0.11, "percent_on_the_guest": 0}, "lowest_empty_orbital": {"eV": 1.71, "percent_on_the_guest": 9}}, "-1": {"nearest_atoms_Å": {"Ge": [2.36], "As": [3.47]}, "guest_off_its_site_Å": 0.13, "largest_move_of_a_host_atom_Å": 1.58, "the_cell's_moment_μB": 0, "highest_filled_orbital": {"eV": 0.89, "percent_on_the_guest": 1}, "lowest_empty_orbital": {"eV": 1.99, "percent_on_the_guest": 1}}}}, "HSE06": {"moments_and_shares": "Hirshfeld's and Voronoi's, in our DFT code", "nearest_atoms_of_the_replaced_atom_Å": {"Ge": [2.36, 2.38]}, "by_charge": {"+1": {"nearest_atoms_Å": {"Ge": [2.45, 2.55]}, "guest_off_its_site_Å": 0.15, "largest_move_of_a_host_atom_Å": 0.24, "the_cell's_moment_μB": 0, "highest_filled_orbital": {"eV": -0.15, "percent_on_the_guest": 0}, "lowest_empty_orbital": {"eV": 2.22, "percent_on_the_guest": 6}}, "-1": {"nearest_atoms_Å": {"Ge": [2.34], "As": [3.45]}, "guest_off_its_site_Å": 0.13, "the_cell's_moment_μB": 0, "highest_filled_orbital": {"eV": 0.95, "percent_on_the_guest": 1}, "lowest_empty_orbital": {"eV": 2.5, "percent_on_the_guest": 1}}}}, "DD-RSH-CAM": {"moments_and_shares": "Hirshfeld's and Voronoi's, in our DFT code", "nearest_atoms_of_the_replaced_atom_Å": {"Ge": [2.36, 2.38]}, "by_charge": {"+1": {"nearest_atoms_Å": {"Ge": [2.45, 2.55]}, "guest_off_its_site_Å": 0.15, "largest_move_of_a_host_atom_Å": 0.24, "the_cell's_moment_μB": 0, "highest_filled_orbital": {"eV": -0.17, "percent_on_the_guest": 0}, "lowest_empty_orbital": {"eV": 2.39, "percent_on_the_guest": 5}}, "-1": {"nearest_atoms_Å": {"Ge": [2.34], "As": [3.44]}, "guest_off_its_site_Å": 0.13, "the_cell's_moment_μB": 0, "highest_filled_orbital": {"eV": 0.95, "percent_on_the_guest": 1}, "lowest_empty_orbital": {"eV": 2.66, "percent_on_the_guest": 1}}}}}, "structure": {"host": {"relaxed_in": "r²SCAN+rVV10", "relaxed_by": "our DFT code", "cell": {"a": 5.086, "b": 10.189, "c": 11.909}, "sites": [["Ge", "4c", 0.25, 0, 0.2344], ["Ge", "4d", 0.7054, 0.25, 0.25], ["As", "8e", 0.0785, 0.5855, 0.8689], ["Se", "8e", 0.0714, 0.6565, 0.3899]], "starting_structure": "a measured one from the Crystallography Open Database"}, "defect_in_r²SCAN+rVV10": {"supercell_vectors_Å": [[10.172, 0.0, 0.0], [0.0, 10.189, 0.0], [0.0, 0.0, 11.909]], "the_16_nearest_atoms_from_the_guest_by_charge_Å": {"+1": [["Ge", 1.01, -1.63, -1.56], ["Ge", -1.48, 1.12, -1.78], ["Se", 1.85, -3.1, 0.05], ["As", -2.44, 2.69, -0.15], ["Se", -2.53, 0.06, 2.66], ["Se", 2.56, 0.08, 2.66], ["As", 2.61, 2.66, -0.18], ["Se", 0.13, 1.94, -3.28], ["As", -0.73, -2.42, -3.08], ["As", 0.1, 2.74, 2.93], ["As", -2.49, -0.69, -3.07], ["Ge", 0.98, 3.58, -1.79], ["As", 2.7, -0.67, -3.08], ["Se", -0.69, -3.12, 2.69], ["Ge", 3.76, 1.01, -1.61], ["Se", -3.17, -3.09, 0.09]], "-1": [["Ge", 0.95, -1.51, -1.54], ["As", -2.38, 2.46, -0.58], ["Se", -2.45, 0.08, 2.53], ["Se", 1.84, -3.11, -0.04], ["Se", 2.59, 0.06, 2.53], ["Se", 0.51, 1.68, -3.33], ["As", 2.64, 2.7, -0.21], ["As", 0.1, 2.7, 2.76], ["Ge", -1.95, 1.72, -3.04], ["As", -0.65, -2.41, -3.15], ["Se", -0.65, -3.1, 2.56], ["Ge", 1.01, 3.49, -1.9], ["As", 2.66, -0.66, -3.1], ["Ge", 3.72, 1.03, -1.66], ["As", -2.45, -0.78, -3.33], ["Se", -3.12, -3.07, -0.08]]}}}, "notes": {"on all the methods": ["Charges from +1 to −3 were calculated, in a supercell of 48 atoms whose images lie 10.2 Å apart. There, at one mean-value k-point, away from Γ, VASP relaxed 79 defect structures with PBEsol, and then, with r²SCAN+rVV10, the best at each charge that the defect held. A relaxation stops, often at its first step in the second functional, once it is predicted to gain under 4 meV more in the first or 8 meV in the second (16 after its first step), and that gain is counted. One that runs out of steps may have up to 50 meV left. The size correction (after Kumagai and Oba) uses a static permittivity of 7.4 to 12.9 by axis. Of the structures in PBEsol, 52 began from random distortions, at charges of +1, 0, −1, −2 and −3, and seven of these came to no usable end. Where PBEsol left other forms near the best there, the lowest few were relaxed in r²SCAN+rVV10 too. Last, six in PBEsol began from the best structure of a nearby charge. That stage found no clearly lower state that is counted. Since the first supercell's size can decide between close structures, one more of them, at a charge of 0, was relaxed in r²SCAN+rVV10 in a larger one too. No clearly lower state came of that.", "At a charge of −3 at least one starting structure didn't settle, or moved atoms too far out for this cell, and is left out.", "Only the nearest neighbours are listed, so longer bonds may be left out.", "Every value leaves out spin–orbit coupling, which in r²SCAN+rVV10 narrows the host's gap by 0.02 eV (1%).", "The host was relaxed with its symmetry kept. On a coarser k-mesh that both codes took, VASP's gap with the supercell's PAW files differs from our DFT code's in HSE06 by −0.019 eV (−0.8%), and in DD-RSH-CAM by −0.036 eV (−1.5%).", "DD-RSH-CAM's share of exact exchange comes from the electronic permittivity in r²SCAN, and wasn't made self-consistent. Fitted to the screening in the random-phase approximation on r²SCAN's bands, its inverse range is 1.19 Å⁻¹.", "The search can still miss a lower structure. In 91 settled defects of a random sample, twelve further random starting structures at each charge that they held lowered the least energy at some Fermi level by over 0.1 eV in 11, in r²SCAN's first supercell. The median of those falls was 0.4 eV (17% of the gap), and the largest 1.9 eV. Counting unstable charges too, 27 of 424 states fell by over 0.1 eV. This record's values include no such further random structures.", "To scale any error here, 0.1 eV is 4.4% of this crystal's gap in HSE06. The tests and other runs of ours that the methods' notes cite mostly used earlier builds of the programs."], "on r²SCAN+rVV10": ["Aligned by the mean electrostatic potential, HSE06's valence-band top lies 0.23 eV below r²SCAN+rVV10's, and its conduction-band bottom 0.24 eV above r²SCAN+rVV10's, whose gap is 1.80 eV with the supercell's settings. Unless it is said below, a deep level stays put while those edges move, so its depth changes by that edge's shift.", "With r²SCAN+rVV10, VASP also relaxed the states that are stable or nearly so in a larger supercell, of 96 atoms whose images lie 14.4 Å apart, and corrected them likewise. That changed their energies by −0.04 eV at +1, −0.07 eV at 0, +0.04 eV at −1, +0.11 eV at −2 and +0.48 eV at −3. The results include those changes, while the structures and the relaxation that follows a capture are the first cell's. Any other charge takes the change of the nearest one that was repeated. Counting from the valence-band top, the first cell alone gave (+1/−1) at 1.48 eV.", "Where one more hole or electron leaves the structure and the other spins much as they were, the number of such carriers that are taken to move with their band edge grows by at most one, and beyond the stable charges it doesn't fall. ", "The level (+1/−1) takes more than one electron at once, but there the charge 0 lies 0.01 eV higher, so near that a negative U isn't shown.", "At a charge of +1, it has 2 Ge at 2.47 to 2.57 Å, where Se had 2 Ge at 2.37 Å. At a charge of −1, it has 1 Ge at 2.36 Å, where Se had 2 Ge at 2.37 Å (of which 1 Ge is now 4.00 Å away), and one Ge atom has moved 1.6 Å away from the defect's site.", "At a charge of −3 it or the atoms near it can rearrange, but the best such structure that was found misses being stable by 0.52 eV where it comes nearest: it has 1 Ge at 2.54 Å, where Se had 2 Ge at 2.37 Å (of which 1 Ge is now 3.20 Å away), and lies 0.9 Å off the site.", "At a charge of −1 the defect can capture a hole from the valence-band top, which frees 1.50 eV. The atoms then move, by 15.8 amu^½ Å in mass-weighted distance, and give 0.25 eV to phonons, so the emission peaks at 1.25 eV. Of that relaxation, 0.03 eV is the correction for the cell's size, mostly for the ions' polarisation beyond it. The motion and its forces are only those within the cell. By the forces that set off that motion, the phonons' mean energy is 18 meV. That makes the band 0.16 eV wide at half its height in the cold, and 0.27 eV at 300 K. The two states' parabolas cross 1.5 eV up, which is the classical barrier to capture without light. Any error in HSE06's gap passes into these energies. This capture is at the level (0/−1), 1.50 eV above the valence-band top and 0.77 eV below the conduction-band bottom. That isn't among the levels above, since the state at a charge of 0 misses being stable by 0.01 eV where it comes nearest. In that state, with one unpaired electron and 54% of the atoms' spin on one Ge and one Br, it has 2 Ge at 2.47 to 2.75 Å, where Se had 2 Ge at 2.37 Å, and lies 0.4 Å off the site. Stiff modes rule the phonons' mean energy, and far softer ones the atoms' motion, so that Huang–Rhys factor can't be trusted. In our tests of an earlier version of this method in GaN, emission peaks were 0.15 to 0.9 eV too low, or 4 to 26% of its gap.", "At a charge of −2, where it isn't stable, the last carriers may be the band's own, which only so small a cell holds near the defect.", "The formation energies count from the elements at 0 K, and not from a real growth, since a compound that limits that is held out so that predictions can be checked on it. So they don't tell how readily the defect forms, and may be below zero."], "on HSE06": ["Our DFT code then relaxed the perfect cell and five of the defect's structures in HSE06, on the same lattice but without dispersion forces. The perfect cell's atoms moved by up to 0.03 Å, which gained 0.04 eV, and the defect's structures were given the same moves beforehand. The valence-band top and the gap of 2.29 eV are HSE06's by our DFT code for the crystal's own cell, whose atoms were relaxed likewise, but on a k-mesh and with its symmetry kept. That widened the gap by 0.02 eV.", "At each structure's end our DFT code searched for a lower electronic state, with the net spin free. The atoms were held in that search, so it can miss a state that is lower only once they have moved. For the states that count it found none more than 0.03 eV lower.", "With r²SCAN+rVV10, VASP also relaxed the states that are stable or nearly so in a larger supercell, of 96 atoms whose images lie 14.4 Å apart, and corrected them likewise. That changed their energies by −0.04 eV at +1, −0.07 eV at 0, +0.04 eV at −1, +0.11 eV at −2 and +0.48 eV at −3. HSE06 wasn't run in that cell, and its energies at those charges are given the same changes. Any other charge takes the change of the nearest one that was repeated.", "As the Fermi level rises through the gap, the defect's charge goes from +1 to −1. (+1/−1) lies 1.58 eV above the valence-band top and 0.71 eV below the conduction-band bottom. It takes more than one electron at once, but there the charge 0 lies 0.05 eV higher, so near that a negative U isn't shown.", "Counting from the valence-band top, the study from r²SCAN+rVV10's energies, in HSE06's gap of 2.27 eV on r²SCAN's structure, has (+1/−1) at 1.51 eV.", "At a charge of +1, it has 2 Ge at 2.45 to 2.55 Å, where Se had 2 Ge at 2.36 Å. At a charge of −1, it has 1 Ge at 2.34 Å, where Se had 2 Ge at 2.36 Å (of which 1 Ge is now 3.99 Å away), and one Ge atom has moved 1.6 Å away from the defect's site.", "At a charge of −3 it can rearrange, but the best such structure that was found misses being stable by 0.41 eV where it comes nearest: it has 1 Ge at 2.52 Å, where Se had 2 Ge at 2.36 Å (of which 1 Ge is now 3.22 Å away), and lies 0.9 Å off the site.", "The defect's own relaxation in HSE06 gained 0.03 eV at +1, 0.03 eV at 0, 0.02 eV at −1, 0.03 eV at −2 and 0.03 eV at −3.", "The following capture's numbers are only for information, and aren't settled, since one of its two states isn't counted as stable. At a charge of −1 the defect can capture a hole from the valence-band top, which frees 1.53 eV. The atoms then move, by 16.1 amu^½ Å in mass-weighted distance, and give 0.29 eV to phonons, so the emission peaks at 1.25 eV. Of that relaxation, 0.04 eV is the correction for the cell's size, mostly for the ions' polarisation beyond it. The motion and its forces are only those within the cell. By the forces that set off that motion, the phonons' mean energy is 18 meV, and so the Huang–Rhys factor is 16. That makes the band 0.17 eV wide at half its height in the cold, and 0.29 eV at 300 K. The two states' parabolas cross 1.3 eV up, which is the classical barrier to capture without light. Any error in HSE06's gap passes into these energies. This capture is at the level (0/−1), 1.53 eV above the valence-band top and 0.76 eV below the conduction-band bottom. That isn't among the levels above, since the state at a charge of 0 misses being stable by 0.05 eV where it comes nearest. In that state, with one unpaired electron and 58% of the atoms' spin on one Ge, one Br and one As, it has 2 Ge at 2.44 to 2.77 Å, where Se had 2 Ge at 2.36 Å, and lies 0.4 Å off the site."], "on DD-RSH-CAM": ["Our DFT code then relaxed the perfect cell and five of the defect's structures in DD-RSH-CAM, on the same lattice but without dispersion forces. The perfect cell's atoms moved by up to 0.02 Å, which gained 0.03 eV, and the defect's structures were given the same moves beforehand. The valence-band top and the gap of 2.46 eV are DD-RSH-CAM's by our DFT code for the crystal's own cell, whose atoms were relaxed likewise, but on a k-mesh and with its symmetry kept. That widened the gap by 0.01 eV. DD-RSH-CAM's share of exact exchange falls from 100% at short range to 12% at long range, which is the inverse of the crystal's electronic permittivity, and is half way between at 0.4 Å.", "At each structure's end our DFT code searched for a lower electronic state, with the net spin free. The atoms were held in that search, so it can miss a state that is lower only once they have moved. For the states that count it found none more than 0.03 eV lower.", "With r²SCAN+rVV10, VASP also relaxed the states that are stable or nearly so in a larger supercell, of 96 atoms whose images lie 14.4 Å apart, and corrected them likewise. That changed their energies by −0.04 eV at +1, −0.07 eV at 0, +0.04 eV at −1, +0.11 eV at −2 and +0.48 eV at −3. DD-RSH-CAM wasn't run in that cell, and its energies at those charges are given the same changes. Any other charge takes the change of the nearest one that was repeated.", "As the Fermi level rises through the gap, the defect's charge goes from +1 to −1. (+1/−1) lies 1.66 eV above the valence-band top and 0.80 eV below the conduction-band bottom. It takes more than one electron at once, but there the charge 0 lies 0.06 eV higher, so near that a negative U isn't shown.", "Counting from the valence-band top, the study from r²SCAN+rVV10's energies, in HSE06's gap of 2.3 eV, has (+1/−1) at 1.51 eV. That puts (+1/−1) 0.76 eV below HSE06's conduction-band bottom.", "At a charge of +1, it has 2 Ge at 2.45 to 2.55 Å, where Se had 2 Ge at 2.36 Å. At a charge of −1, it has 1 Ge at 2.34 Å, where Se had 2 Ge at 2.36 Å (of which 1 Ge is now 3.99 Å away), and one Ge atom has moved 1.6 Å away from the defect's site.", "At a charge of −3 it can rearrange, but the best such structure that was found misses being stable by 0.25 eV where it comes nearest: it has 1 Ge at 2.53 Å, where Se had 2 Ge at 2.36 Å (of which 1 Ge is now 3.21 Å away), and lies 0.9 Å off the site.", "The defect's own relaxation in DD-RSH-CAM gained 0.03 eV at +1, 0.03 eV at 0, 0.02 eV at −1, 0.03 eV at −2 and 0.02 eV at −3.", "The following capture's numbers are only for information, and aren't settled, since one of its two states isn't counted as stable. At a charge of −1 the defect can capture a hole from the valence-band top, which frees 1.60 eV. The atoms then move, by 16.1 amu^½ Å in mass-weighted distance, and give 0.27 eV to phonons, so the emission peaks at 1.33 eV. Of that relaxation, 0.04 eV is the correction for the cell's size, mostly for the ions' polarisation beyond it. The motion and its forces are only those within the cell. By the forces that set off that motion, the phonons' mean energy is 19 meV, and so the Huang–Rhys factor is 14. That makes the band 0.17 eV wide at half its height in the cold, and 0.28 eV at 300 K. The two states' parabolas cross 1.6 eV up, which is the classical barrier to capture without light. Any error in DD-RSH-CAM's gap passes into these energies. This capture is at the level (0/−1), 1.60 eV above the valence-band top and 0.86 eV below the conduction-band bottom. That isn't among the levels above, since the state at a charge of 0 misses being stable by 0.06 eV where it comes nearest. In that state, with one unpaired electron and 58% of the atoms' spin on one Ge, one Br and one As, it has 2 Ge at 2.44 to 2.76 Å, where Se had 2 Ge at 2.36 Å, and lies 0.4 Å off the site."]}, "run_times": ["HSE06 single point, with a search for lower states, in our DFT code (48 atoms): 125 s on 8 vCPUs (AMD EPYC).", "HSE06 relaxation, with a search for lower states, in our DFT code, 3 runs (48 atoms): 120 to 457 s each on 8 vCPUs (AMD EPYC).", "HSE06 band edges of the host in our DFT code (24 atoms): 22 s on 16 vCPUs (AMD EPYC).", "HSE06 relaxation of the host's own cell in our DFT code (24 atoms): 262 s on 8 vCPUs (Intel Xeon).", "HSE06 band edges of the host in our DFT code (24 atoms): 145 s on 8 vCPUs (Intel Xeon).", "HSE06 relaxation, with a search for lower states, in our DFT code, 3 runs (48 atoms): 12 to 18 s each on one H200.", "DD-RSH-CAM single point, with a search for lower states, in our DFT code (48 atoms): 179 s on 8 vCPUs (AMD EPYC).", "DD-RSH-CAM relaxation, with a search for lower states, in our DFT code, 3 runs (48 atoms): 178 to 2,147 s each on 8 vCPUs (AMD EPYC, Intel Xeon).", "DD-RSH-CAM band edges of the host in our DFT code (24 atoms): 45 s on 16 vCPUs (AMD EPYC).", "DD-RSH-CAM relaxation of the host's own cell in our DFT code (24 atoms): 362 s on 8 vCPUs (Intel Xeon).", "DD-RSH-CAM band edges of the host in our DFT code (24 atoms): 157 s on 8 vCPUs (Intel Xeon).", "DD-RSH-CAM relaxation, with a search for lower states, in our DFT code, 3 runs (48 atoms): 18 to 23 s each on one H200.", "HSE06 single point, with a search for lower states, in our DFT code (48 atoms): 11 s on one H200.", "DD-RSH-CAM single point, with a search for lower states, in our DFT code (48 atoms): 15 s on one H200.", "HSE06 single point of a reference in our DFT code, 2 runs (3 to 4 atoms): 9 to 17 s each on 8 vCPUs (AMD EPYC).", "r²SCAN+rVV10 single point, with a search for lower states, in our DFT code, 3 runs (48 atoms): 35 to 37 s each on 8 vCPUs (AMD EPYC).", "r²SCAN+rVV10 single point of a reference in our DFT code, 2 runs (3 to 4 atoms): 3 s each on 8 vCPUs (AMD EPYC).", "G₀W₀ of the host in our DFT code (24 atoms): 38 s on 16 vCPUs (AMD EPYC).", "G₀W₀ of a doped supercell in our DFT code, 2 runs (48 atoms): 62 to 151 s each on 16 vCPUs (AMD EPYC, Intel Xeon)."]}